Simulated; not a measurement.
{"series": "Al(hfac)Cl2* → AlCl2* + hfac* (hfac is hexafluoroacetylacetonate, C5HO2F6), on the clean faces of conductors", "what_changes": "the face", "about": "These values are gathered from the members' own records, and the series may have further members that aren't given here. A pair of members is compared in the methods that have both. The methods disagree on it if two put it in opposite orders, each by more than any stated margin, and it's otherwise too close to tell if one is within that margin. Signs are counted likewise. A percentage is null where the mean size is within the margin. Agreement between methods doesn't show that they're right.", "quantities": [{"quantity": "the reaction's energy, in eV", "methods_and_checks": ["Plane-wave PAW DFT. rev-vdW-DF2 made the structures and vibrations, from starts that learned potentials proposed, and r²SCAN+rVV10, optB88-vdW and RPBE are single points on those structures. optB88-vdW is close kin to rev-vdW-DF2, so their agreement shows little, and RPBE has no dispersion, so it binds large fragments too weakly. A star marks what is adsorbed. Each fragment is alone in its cell on a clean face, where a film that grows is crowded and rough. Energies are electronic, with no zero-point energy unless they say so. Against 9 binding energies of H, O and small molecules on Ru, Rh and Ir, derived from measurements, the mean absolute error was 0.33 eV (29% of the mean size) in rev-vdW-DF2, 0.49 (43%) in r²SCAN+rVV10, 0.33 (29%) in optB88-vdW and 0.29 (25%) in RPBE. In rev-vdW-DF2, all of them were too strong. RPBE's error is mostly that of NH₃ and two alkanes, which it binds too weakly or not at all. In rev-vdW-DF2, 7 differences between them of over 0.2 eV (0.61 on average) were 25% off, and 100% had the right sign. So rev-vdW-DF2 missed our pass mark (0.2 eV and 25%, with differences under 50% off and 85% right in sign). Trends between faces are barely tested. No measured case had a halogen, a precursor or a large ligand, or was on Mo or a compound. In all 26 whole reactions that were checked against tabulated enthalpies (of metal halides, carbonyls and RuO₄), all four methods put the way from the gaseous precursor to the film too far uphill, by a mean 1.6 to 1.9 eV a molecule (47% to 57% of the mean size). Their spread doesn't show this error, and how it's shared among the steps is unknown."], "members": [{"member": "η₂-CuAl(001)", "rev-vdW-DF2": 0.75, "r²SCAN+rVV10": 0.94, "optB88-vdW": 0.75, "RPBE": 0.53}, {"member": "θ-CuAl₂(001)", "note": "hfac* moves an atom of the slab by 0.89 Å, so it doesn't simply lie on the face as that was cut.", "rev-vdW-DF2": -0.08, "r²SCAN+rVV10": 0.07, "optB88-vdW": -0.19, "RPBE": -0.18}, {"member": "θ-CuAl₂(101)", "note": "Al(hfac)Cl2* moves an atom of the slab by 0.76 Å, so it doesn't simply lie on the face as that was cut. hfac* moves an atom of the slab by 0.81 Å, so it doesn't simply lie on the face as that was cut.", "rev-vdW-DF2": 0.4, "r²SCAN+rVV10": 0.28, "optB88-vdW": 0.51, "RPBE": 0.71}], "agreement": {"margin": 0.05, "all methods but RPBE": {"on_each_member's_sign": {"agree": 2, "disagree": 1}, "on_each_pair's_order": {"agree": 3, "disagree": 0}}, "all methods": {"on_each_member's_sign": {"agree": 2, "disagree": 1}, "on_each_pair's_order": {"agree": 2, "disagree": 1}}, "r²SCAN+rVV10 against rev-vdW-DF2": {"on_each_member's_sign": {"agree": 2, "disagree": 1}, "on_each_pair's_order": {"agree": 3, "disagree": 0}, "mean_difference": 0.0733, "mean_absolute_difference_as_percent_of_the_mean_size": 37.4, "mean_absolute_difference_in_changes_between_members_as_percent_of_their_mean_size": 37.3}, "optB88-vdW against rev-vdW-DF2": {"on_each_member's_sign": {"agree": 3, "disagree": 0}, "on_each_pair's_order": {"agree": 3, "disagree": 0}, "mean_difference": 0.0, "mean_absolute_difference_as_percent_of_the_mean_size": 17.9, "mean_absolute_difference_in_changes_between_members_as_percent_of_their_mean_size": 26.5}, "RPBE against rev-vdW-DF2": {"on_each_member's_sign": {"agree": 3, "disagree": 0}, "on_each_pair's_order": {"agree": 2, "disagree": 1}, "mean_difference": -0.00333, "mean_absolute_difference_as_percent_of_the_mean_size": 51.2, "mean_absolute_difference_in_changes_between_members_as_percent_of_their_mean_size": 63.9}}}, {"quantity": "the barrier, as the rise from the reactants to the highest of them, the top and the products, in eV", "methods_and_checks": ["Plane-wave PAW DFT. rev-vdW-DF2 made the structures and vibrations, from starts that learned potentials proposed, and r²SCAN+rVV10, optB88-vdW and RPBE are single points on those structures. optB88-vdW is close kin to rev-vdW-DF2, so their agreement shows little, and RPBE has no dispersion, so it binds large fragments too weakly. A star marks what is adsorbed. Each fragment is alone in its cell on a clean face, where a film that grows is crowded and rough. Energies are electronic, with no zero-point energy unless they say so. Against 15 barriers of small molecules on Ru, Rh, Ir and NiAl, derived from measurements (three are those of functionals that match molecular beams, one of them RPBE), the mean absolute error was 0.41 eV (46% of the mean size) in rev-vdW-DF2, 0.50 (55%) in r²SCAN+rVV10, 0.35 (39%) in optB88-vdW and 0.16 (18%) in RPBE. On average rev-vdW-DF2 put the 7 from the gas 0.56 eV (77%) too low, the 5 splittings on the surface 0.29 eV (31%) too low and the 3 recombinations 0.28 eV (22%) too high. In rev-vdW-DF2, 29 differences between them of over 0.2 eV (0.87 on average) were 58% off, and 86% had the right sign. So rev-vdW-DF2 missed our pass mark (0.2 eV and 25%, with differences under 50% off and 85% right in sign). RPBE met it. Trends between faces are barely tested. No measured case had a halogen, a precursor or a large ligand, or was on Mo or a silicide. In all 26 whole reactions that were checked against tabulated enthalpies (of metal halides, carbonyls and RuO₄), all four methods put the way from the gaseous precursor to the film too far uphill, by a mean 1.6 to 1.9 eV a molecule (47% to 57% of the mean size). Their spread doesn't show this error, and how it's shared among the steps is unknown."], "members": [{"member": "η₂-CuAl(001)", "rev-vdW-DF2": 1.51, "r²SCAN+rVV10": 1.67, "optB88-vdW": 1.49, "RPBE": 1.17}, {"member": "θ-CuAl₂(001)", "note": "hfac* moves an atom of the slab by 0.89 Å, so it doesn't simply lie on the face as that was cut.", "rev-vdW-DF2": 0.96, "r²SCAN+rVV10": 0.96, "optB88-vdW": 0.95, "RPBE": 0.69}, {"member": "θ-CuAl₂(101)", "note": "The reactants are still whole on both sides of this saddle, so it only changes how they're bound. Al(hfac)Cl2* moves an atom of the slab by 0.76 Å, so it doesn't simply lie on the face as that was cut. hfac* moves an atom of the slab by 0.81 Å, so it doesn't simply lie on the face as that was cut.", "rev-vdW-DF2": 0.96, "r²SCAN+rVV10": 0.97, "optB88-vdW": 1.04, "RPBE": 1.01}], "agreement": {"margin": 0.05, "all methods but RPBE": {"on_each_member's_sign": {"agree": 3, "disagree": 0}, "on_each_pair's_order": {"agree": 2, "disagree": 0, "too_close_to_tell": 1}}, "all methods": {"on_each_member's_sign": {"agree": 3, "disagree": 0}, "on_each_pair's_order": {"agree": 2, "disagree": 0, "too_close_to_tell": 1}}, "r²SCAN+rVV10 against rev-vdW-DF2": {"on_each_member's_sign": {"agree": 3, "disagree": 0}, "on_each_pair's_order": {"agree": 2, "disagree": 0, "too_close_to_tell": 1}, "mean_difference": 0.0567, "mean_absolute_difference_as_percent_of_the_mean_size": 5.0, "mean_absolute_difference_in_changes_between_members_as_percent_of_their_mean_size": 29.1}, "optB88-vdW against rev-vdW-DF2": {"on_each_member's_sign": {"agree": 3, "disagree": 0}, "on_each_pair's_order": {"agree": 2, "disagree": 0, "too_close_to_tell": 1}, "mean_difference": 0.0167, "mean_absolute_difference_as_percent_of_the_mean_size": 3.2, "mean_absolute_difference_in_changes_between_members_as_percent_of_their_mean_size": 18.2}, "RPBE against rev-vdW-DF2": {"on_each_member's_sign": {"agree": 3, "disagree": 0}, "on_each_pair's_order": {"agree": 2, "disagree": 0, "too_close_to_tell": 1}, "mean_difference": -0.187, "mean_absolute_difference_as_percent_of_the_mean_size": 19.2, "mean_absolute_difference_in_changes_between_members_as_percent_of_their_mean_size": 70.9}}}]}